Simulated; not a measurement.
{"formula": "CsAsSe2", "space_group": "Pbca", "property": "point defect", "of": {"defect": "P on Se's site", "site": ["Se", "8c", 0.0155, 0.6323, 0.7153]}, "method": {"name": "HSE06 supercell at one k-point, with the atoms held where r²SCAN+rVV10 left them after a search in PBEsol, and corrected for its size", "program": "VASP 6.6.1, with our DFT code for the band gap and the permittivities, and pydefect 0.10.1 for the correction", "known_error": "Only two deep acceptors' levels were checked, which were 0.06 and 0.13 eV deeper than measured; it binds localised holes less deeply than our study in r²SCAN, by up to 2 eV in the widest gaps."}, "notes": ["Charges from +1 to −1 were calculated, in a supercell of 64 atoms whose images lie 11.8 Å apart. There, at one mean-value k-point, away from Γ, VASP relaxed eleven defect structures with PBEsol, and then, with r²SCAN+rVV10, the best at each charge that the defect held. A relaxation stops, often at its first step in the second functional, once it is predicted to gain under 4 meV more in the first or 8 meV in the second, and that gain is counted. One that runs out of steps may have up to 50 meV left. The size correction (after Kumagai and Oba) uses a static permittivity of 6.9 to 9.1 by axis. Of two sites it is on the one that is lowest at a charge of −1, by 0.76 eV in PBEsol. Its other charges were started only there, and on another site its levels may differ.", "Only the nearest neighbours are listed, so longer bonds may be left out.", "The remaining notes are on the crystal's structure and ground state.", "A real form can lie above another if it is made at high pressure or temperature. DFT can also misrank two forms, as r²SCAN puts rutile above anatase, and hcp Co above bcc.", "The gap in r²SCAN+rVV10 is typically 20 to 30% too narrow, by our tests."], "values": {"host_band_gap_eV": 2.0, "stable_charges": [0, -1], "further_charges_may_be_stable": true, "transition_levels": [{"charges": "0/-1", "above_valence_band_eV": 0.82, "below_conduction_band_eV": 1.18}]}, "structure": {"cell": {"a": 6.806, "b": 9.651, "c": 16.533}, "sites": [["Cs", "8c", 0.1352, 0.1953, 0.0767], ["As", "8c", 0.2379, 0.0294, 0.2847], ["Se", "8c", 0.0155, 0.6323, 0.7153], ["Se", "8c", 0.1353, 0.029, 0.4184]], "relaxed_in": "r²SCAN+rVV10", "starting_structure": "a measured one from the Crystallography Open Database"}, "ground_state": {"method": "r²SCAN+rVV10", "program": "our DFT code", "energy_above_hull_meV_per_atom": 7, "magnetic_order": "none"}, "notes_on_the_results": {"notes": ["VASP then ran HSE06 on four of the defect's structures and on the perfect cell, with the atoms held. Those are the states that were stable in r²SCAN or might become so, and the hybrid hasn't tested any other charge. The valence-band top is the perfect cell's highest level, moved by r²SCAN's step from its k-point to the true top, and the gap of 2.0 eV is HSE06's by our DFT code.", "As the Fermi level rises through the gap, the defect's charge goes from 0 to −1. (0/−1) lies 0.82 eV above the valence-band top and 1.18 eV below the conduction-band bottom. No positive state was found to be stable in the gap (but no starting structure put a second hole into the first one's distortion).", "Counting from the valence-band top, the study from r²SCAN+rVV10's energies, in the same gap, has (0/−1) at 0.94 eV. That study's energy at a charge of 0 isn't plain r²SCAN's, whose self-interaction tends to spread a carrier. The trapped hole's energy is taken from its orbital, as calculated in the same structure without that carrier.", "At a charge of −1, it has 2 As at 2.32 Å, where Se had 2 As at 2.45 Å. At a charge of 0, with one unpaired electron and 59% of the atoms' spin on one P, it has 2 As at 2.34 Å, where Se had 2 As at 2.45 Å.", "With self-interaction taken out, the study in r²SCAN traps a hole 0.94 eV from the valence-band top, at a charge of 0. Methods can differ by half an eV or more on such a carrier, even on one structure.", "The remaining notes are on the crystal's structure and ground state.", "The crystal lies 7 meV per atom above another structure of this formula, a measured one (COD 2208447) in space group P2_1/c."]}, "run_times": {"this_property": ["Our DFT code, r²SCAN single point (32 atoms, 12 k-points): 24 s on 4 vCPUs (AMD EPYC).", "Our DFT code, r²SCAN single point (32 atoms, 40 k-points): 21 s on 16 vCPUs (AMD EPYC).", "Our DFT code, r²SCAN single point with band energies, 3 runs (32 atoms): from 23 s (12 k-points, bands at 18 k-points) to 31 s (12 k-points, bands at 39 k-points) on 16 vCPUs, summing to 80 s.", "Our DFT code, HSE06 single point with band energies (32 atoms, 6 k-points, bands at 2 k-points): 4.2 min on 32 vCPUs (Intel Xeon).", "Our DFT code, r²SCAN DFPT Γ-point phonons, permittivity and Born charges with their ground state (32 atoms, 18 k-points, further k-points of its own for the field's response): 8.1 min on 16 vCPUs (Intel Xeon).", "pydefect, finite-size charge corrections, 25 runs: 2 to 4 s each on 4 vCPUs (AMD EPYC), summing to 65 s.", "Its runs, timed or not, include those on the perfect crystal, and the semilocal search for the defect's structures."]}}